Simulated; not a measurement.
{"formula": "W2MoTe4Se2", "space_group": "P3m1", "property": "band gap under pressure", "method": {"name": "r²SCAN+rVV10, from cells of slightly less and more volume with the shape and atoms relaxed, at 0 K", "program": "dft", "known_error": "In our tests of r²SCAN on nine mostly stiff crystals without moments, the gap's dE/d ln V was on average 1.0 eV from the measured one and its dE/dP 7 meV per GPa, though a soft crystal's error per GPa can be many times that."}, "notes": ["Its molecules, chains or layers are only weakly bound to one another, so the modulus, and any slope per GPa, is rough.", "The remaining notes are on the crystal's structure and ground state.", "The ground state's two gaps alone don't show whether spin–orbit coupling has inverted the bands.", "With spin–orbit coupling a gap in r²SCAN+rVV10 is usually too narrow, unless the bands are inverted, so it needn't be nearer the real one than the gap without."], "caution": "Some of these results are doubtful; see the notes after them.", "values": {"gap_slope_with_pressure_meV_per_GPa": 49.4, "gap_slope_with_log_volume_eV": -1.56, "least_direct_gap_slope_with_log_volume_eV": -1.56, "hydrostatic_bulk_modulus_GPa": 31.6}, "structure": {"cell": {"a": 3.451, "c": 21.482}, "sites": [["W", "1a", 0, 0, 0], ["W", "1a", 0, 0, 0.3481], ["Mo", "1b", "1/3", "2/3", 0.6654], ["Te", "1a", 0, 0, 0.5803], ["Te", "1a", 0, 0, 0.7505], ["Te", "1b", "1/3", "2/3", 0.0854], ["Te", "1b", "1/3", "2/3", 0.9146], ["Se", "1b", "1/3", "2/3", 0.2729], ["Se", "1b", "1/3", "2/3", 0.4233]], "relaxed_in": "r²SCAN+rVV10", "starting_structure": "a calculated one from the Alexandria database"}, "ground_state": {"method": "r²SCAN+rVV10", "program": "dft", "energy_above_hull_meV_per_atom": 52, "band_gap_eV": 0.48, "band_gap_with_spin_orbit_eV": 0.23, "magnetic_order": "none"}, "notes_on_the_results": {"notes": ["With 2% less and more volume (steps of 0.02 in ln V), and the shape and atoms relaxed, the pressure changes by +0.72 and −0.55 GPa, which is a bulk modulus of 31.6 GPa. Each 1% of volume changes a by 0.14% and c by 0.72%.", "The r²SCAN+rVV10 gap changes by +31 meV when squeezed and by −32 meV when stretched, so dE/d ln V is −1.56 eV and dE/dP is 49.4 meV per GPa.", "The gap stays direct, so the least direct gap has nearly the same slope.", "Its elastic constants didn't settle whether the structure is mechanically stable, and these results are for it with its symmetry kept.", "Spin–orbit coupling more than halves the gap in r²SCAN+rVV10, so these values, which leave it out, may be far off.", "The remaining notes are on the crystal's structure and ground state.", "In r²SCAN+rVV10, a gap as narrow as this crystal's is often half the real one, or less."]}, "run_times": {"this_property": ["r²SCAN+rVV10 relaxation in a fixed cell, 7 runs (9 atoms, 225 k-points): from 8 s (1 step) to 20 s (5 steps) on 16 vCPUs (AMD EPYC), summing to 1.8 min.", "r²SCAN+rVV10 single point with band energies, 3 runs (9 atoms, 144 k-points, bands at 28 k-points): 24 s each on 4 vCPUs (AMD EPYC), summing to 72 s.", "Together these used 33 vCPU-minutes."]}}